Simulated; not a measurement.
{"formula": "SrYAu2Ge2", "space_group": "P-3m1", "property": "plasma frequency and Fermi velocity", "method": {"name": "r²SCAN", "program": "The DFT code and BoltzTraP2 26.3.1", "known_error": "In our tests on 28 metals, its plasma frequencies missed the measured ones by 13% in the median and were mostly too high, most of all in the magnets Fe and FeSn, at 1.7 and 2.6 times the measured."}, "notes": ["BoltzTraP2 interpolated the bands from 415 irreducible k-points. The sums over the Fermi surface are at 300 K, without spin–orbit coupling. The plasma frequency is Drude's, unscreened. All electrons are taken to have one mean free path λ, which isn't calculated. Correlations that make electrons heavier are left out."], "values": {"plasma_frequency_eV": 3.4, "rms_fermi_velocity_1e5_m_per_s": 3.75, "resistivity_times_mean_free_path_1e-16_ohm_m2": 21.7, "lowest_plasma_frequency_eV": 1.51, "highest_plasma_frequency_eV": 4.03, "resistivity_times_mean_free_path_along_best_axis_1e-16_ohm_m2": 17.0, "resistivity_times_mean_free_path_along_worst_axis_1e-16_ohm_m2": 47.5}, "structure": {"cell": {"a": 4.386, "c": 8.405}, "sites": [["Sr", "1a", 0, 0, 0], ["Y", "1b", 0, 0, 0.5], ["Au", "2d", "1/3", "2/3", 0.2745], ["Ge", "2d", "1/3", "2/3", 0.7298]], "relaxed_in": "r²SCAN", "starting_structure": "a calculated one from the Alexandria database"}, "ground_state": {"method": "r²SCAN", "program": "dft", "energy_above_hull_meV_per_atom": 8, "magnetic_order": "none"}, "notes_on_the_results": {"notes": ["The plasma frequency is 4.03 eV in the ab plane and 1.51 along c, with a root mean square of 3.40. On their own k-mesh, these sums have 0.74 states per eV and atom at the Fermi level.", "The resistivity times λ is 17.0 × 10⁻¹⁶ Ω m² in the ab plane and 47.5 along c, with a harmonic mean of 21.7."]}, "run_times": {"this_property": ["r²SCAN single point with band energies, 2 runs (6 atoms, 405 k-points): 15 s (bands at 69 k-points) and 23 s (bands at 192 k-points) on 4 vCPUs (AMD EPYC).", "r²SCAN single point with band energies, 3 runs (6 atoms, 405 k-points): from 8 s (bands at 320 k-points) to 9 s (bands at 415 k-points) on 16 vCPUs (AMD EPYC), summing to 26 s.", "BoltzTraP2, band interpolation and Boltzmann transport, 3 runs (6 atoms, 5 bands): from 7 s (69 irreducible k-points) to 10 s (415 irreducible k-points) on 4 vCPUs (AMD EPYC), summing to 26 s.", "Together these used 11 vCPU-minutes."]}}